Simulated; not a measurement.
{"formula": "LaRhPdAs2", "space_group": "P4/nmm", "property": "orbital make-up of the electronic states", "method": {"name": "r²SCAN, with Löwdin's projections of the states", "program": "our DFT code", "known_error": "In our tests on 61 crystals, our DFT code and VASP agreed within 0.05 eV on a centre and 1 point on a share nine times in ten, but another choice of orbitals often changes a share by 10 to 60% of itself, and typically moves a centre by 0.1 eV, or by 0.3 for an early metal's d and 0.7 for a metal's p."}, "notes": ["Our DFT code projects the states on free atoms' orbitals, made orthogonal by Löwdin's method, and our own script averages over energy, so counts and shares are approximate.", "A shell's centre is the mean energy of the middle 80% of its filled states, over all its element's atoms, and its marks are the means around their 10% and 90% points. Its count includes its share of the bonds, so a formally empty shell has one too.", "Energies are from the Fermi level, and states are counted down to −12 eV, or −17 for La 5d, As 4s and As 4p. A shell may have gaps between its marks, so its centre is a mean and needn't be a level. Weight in a distant band can pull a mark far out, and the centre too.", "Densities of states are of both spins, and are converged to about 5%, except beside narrow peaks and in dips. Those at the Fermi level are averaged over about 0.1 eV, so beside a steep edge they take in its tail.", "The rest of the states lies in shells that aren't named, such as most elements' outer s, or in no orbital, as between the atoms. Most metals' empty p shells aren't projected on, so their neighbours' counts and shares take in part of that weight.", "The d shell of La is wide enough to take in part of the neighbours' states, so its weight in the filled states and at the Fermi level can be too high.", "The f shell of La is empty in the free atom, so its count is mixed in from other states, and its weight in the filled states and at the Fermi level depends much on the projection."], "structure": {"origin_choice": 2, "cell": {"a": 4.401, "c": 9.869}, "sites": [["La", "2c", 0.25, 0.25, 0.2525], ["Rh", "2c", 0.25, 0.25, 0.6113], ["Pd", "2a", 0.75, 0.25, 0], ["As", "2b", 0.75, 0.25, 0.5], ["As", "2c", 0.25, 0.25, 0.8594]], "relaxed_in": "r²SCAN", "starting_structure": "a calculated one from the Open Quantum Materials Database"}, "values": {"filled_shells": {"La 5d": {"electrons_per_atom": 2.1, "centre_eV": -2.7, "lower_mark_eV": null, "upper_mark_eV": -0.5}, "La 4f": {"electrons_per_atom": 0.2, "centre_eV": -1.88, "lower_mark_eV": -5.2, "upper_mark_eV": -0.2}, "Rh 4d": {"electrons_per_atom": 8.3, "centre_eV": -3.08, "lower_mark_eV": -5.4, "upper_mark_eV": -1.2}, "Pd 4d": {"electrons_per_atom": 9.3, "centre_eV": -3.1, "lower_mark_eV": -4.8, "upper_mark_eV": -1.3}, "As 4s": {"electrons_per_atom": 1.5, "centre_eV": -11.65, "lower_mark_eV": -12.6, "upper_mark_eV": -6.8}, "As 4p": {"electrons_per_atom": 3.5, "centre_eV": -3.88, "lower_mark_eV": -5.9, "upper_mark_eV": -0.8}}, "states_at_the_fermi_level_per_eV_per_atom": 0.39, "mean_states_per_eV_per_atom_in_ranges_from_the_fermi_level": {"−1.5 to 0 eV": 0.65, "−0.3 to 0 eV": 0.47, "0 to 0.3 eV": 0.41, "0 to 1.5 eV": 0.34}, "shares_at_the_fermi_level_percent": {"As 4p": 32, "Rh 4d": 21, "Pd 4d": 17, "La 5d": 15, "La 4f": 5, "As 4s": 5, "the rest": 6}, "states_at_the_fermi_level_per_eV_per_atom_of_its_element": {"La 5d": 0.3, "La 4f": 0.093, "Rh 4d": 0.41, "Pd 4d": 0.33, "As 4s": 0.045, "As 4p": 0.32}}, "ground_state": {"method": "r²SCAN", "program": "our DFT code", "energy_above_hull_meV_per_atom": 0, "magnetic_order": "none"}, "notes_on_the_results": {"notes": ["Part of La 5d lies far down, among the s bands, which pull its lower mark down to −8.7 eV, so that isn't given as a value.", "Within 1.5 eV of the Fermi level the density of states, per eV and atom and averaged over about 0.1 eV, is highest (0.81) at −1.35 eV. Within 1.5 eV of the Fermi level it is lowest (0.25) at +1.00 eV."]}, "run_times": {"this_property": ["Our DFT code, r²SCAN single point with density of states (10 atoms, 256 k-points, 1,575-point k-mesh for the density of states): 16 s on 16 vCPUs (AMD EPYC)."]}}